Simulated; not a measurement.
{"film": "amorphous In–Ga–Zn oxide (In:Ga:Zn = 2:1:3)", "defect": "two added H, from a split H₂", "method": "Plane-wave PAW DFT in VASP 6.6.1, with the potentials In_d, Ga_d_GW, Zn, O and H, at 450 eV, in a periodic amorphous cell of about 72 metal atoms, made self-consistent at the one k-point (¼, ¼, ¼). Each run begins with a rough one in PBEsol, which in a charged cell gives a BRMIX warning, as it starts from neutral atoms. Every run is a single point at a structure that r²SCAN relaxed in our DFT code, in a cell that a learned potential had quenched. A defect's structure is a minimum from a search about one site. It needn't be the lowest there, nor its charge the stable one. The cell has one defect for about 100 O, and a uniform background cancels any charge. Its O are matched to the perfect film's by the least movement, which also names any vacant site, and a distance from the defect is from the nearest of that site and its H. r²SCAN and LAK are meta-GGAs, and HSE06 is a screened hybrid. A shift is a core electron's binding energy, as XPS sees it, less its element's mean in the perfect cell. An initial-state shift has no hole, and is that of the depth of r²SCAN's 1s level, for the metals too. A shift with the hole comes from the cost in total energy of taking an electron from one atom's O 1s, In 3d, Ga 2p or Zn 2p shell and out of the cell, while the valence electrons relax, without spin, and the atoms and the other core electrons are held. That cost less the 1s level's depth is set against its mean over eight O, or two atoms of that metal, drawn at random from the perfect cell, and the difference is added to the initial-state shift. A defect's cell is aligned with the perfect one on the levels of the half of the atoms that lie furthest from the defect. The atoms described are any hydroxyl's O, the nearest metal to any H on metal and, where electrons are trapped, the nearby metal or pair of metals whose spheres gain most s electrons in r²SCAN. Beside an H, those must also match the metals that hold the electrons in our DFT code. If that leaves no O or no metal, the most changed one is added, which is that within 4 Å whose 1s level the defect moves most, up or down. In, Ga and Zn count as bonded to O within 2.65, 2.35 and 2.5 Å, and to H within 2.45, 2.2 and 2.25, and H to O within 1.3.", "film's_making": "The film is modelled by 7 cubic, periodic and stoichiometric cells of 162 atoms, with no surface and no hydrogen of their own. A learned potential cooled each from a melt, at 10 K/ps from 1,900 to 700 K, at no pressure. 3 more of this film's cells were dropped for beginning to crystallise. r²SCAN relaxed the cells to zero pressure, though a cube keeps a shear stress of about 1 GPa, and aged them: it put a vacancy (neutral, and +2) or a proton at each O, or a hydride beside each metal atom, relaxed, undid that and relaxed again, and kept any form that was over 0.04 eV lower with no O–O or metal–metal bond. A wider search can still find lower ones. A sputtered or ALD film isn't made so, and its structure may differ.", "known_errors": "An initial-state shift can have the wrong sign beside a defect: in our first 450 or so defects, r²SCAN's hole added 0.4 to 1.0 eV at a hydroxyl, and took 0.3 to 1.0 eV from a metal with trapped electrons, 0.2 ± 0.1 from a hydride's metal and 0.1 ± 0.2 from an O beside a vacancy. Beside a charged defect that was alone, with no free carriers, the shifts would be roughly 0.2 eV higher for each positive charge and lower for each negative one, which can be 100% of them, and that isn't added. The few drawn atoms leave the zero of the shifts with a hole unsure by about 0.04 eV, or 8% of a shift of 0.5 eV. In five defects' cells, a cutoff of 600 eV or four k-points moved r²SCAN's shifts by at most 0.01 eV, or 2% of their mean size. Between gases, such shifts were within about 5% of those of PySCF with all electrons, though each metal had only two or three gases. No larger cell was tried, and no second code has repeated a film.", "lab_check": "Against hydroxyls' measured O 1s shifts in eight crystalline hydroxides and oxyhydroxides, r²SCAN's were 14% (0.16 eV) off on average, mostly too small, which passes our bar of 25%. LAK's and HSE06's were 12% off. In amorphous InGaZnO₄, ZnGa₂O₄ and ZnAl₂O₄, seven separations of O 1s from a metal's line, less the same in that metal's own oxide, were 92% (0.23 eV) off in r²SCAN, which misses that bar, though the sources themselves scatter by 0.1 to 0.3 eV. The shifts of metal–metal bonds in GaSe and InSe had the right sign and were 33% too small, but are too few for a test. No shift at a vacancy or a hydride was checked.", "series": "XPS shifts: split H₂ molecules in amorphous In–Ga–Zn oxide (In:Ga:Zn = 2:1:3)", "cell": {"name": "cell 1, site 151, from a later search", "atoms_with_no_defect": "In24 Ga12 Zn36 O90", "side_Å": 12.56, "film's_density_g/cm³": 6.06}, "charge": "0", "hydrogen_is": "one H on metal and a hydroxyl", "atoms_within_4_Å_of_the_defect_or_described_below,_by_their_numbers_in_this_cell,_xyz_in_Å": "H 162: 0.00 0.00 0.00; H 163: 0.68 -1.23 -0.81; O 115: -0.32 0.69 0.63; Zn 49: -0.61 -0.88 -1.86; Zn 60: 1.14 -2.77 -0.02; Zn 62: 0.88 -0.19 2.05; O 87: -2.11 -1.31 -0.55; O 93: -0.05 0.99 -2.37; In 7: -2.30 0.04 1.21; O 151: 3.00 -2.42 -0.98; O 109: 0.43 -2.07 1.79; In 20: -0.83 2.43 -1.09; O 108: -0.13 -4.04 -0.80; O 75: -0.32 -1.97 -3.48; Zn 45: 3.58 -0.75 -0.12; O 141: 2.69 0.23 1.41; Zn 71: 1.92 1.21 -2.47; Ga 31: 2.59 1.91 0.54; Zn 70: -0.03 -3.77 -2.82; O 128: 1.37 2.99 -0.49; O 150: 3.27 1.03 -1.13; In 14: -2.22 -3.49 -0.51; O 117: -1.27 3.51 0.56; O 120: 2.40 -3.88 1.26; Zn 64: 1.15 -1.43 -4.58; O 84: -2.14 -1.03 3.05; O 76: 2.21 0.22 -4.07; Zn 41: -1.25 -2.67 2.61; O 103: 1.89 -4.05 -3.36", "atoms": [{"line": "O 1s of atom 115", "is": "a hydroxyl's O", "neighbours_(and_how_many_O_each_metal_has)": "Zn at 2.06 Å (4 O), In at 2.17 Å (5 O), In at 2.50 Å (6 O); H at 0.985 Å", "from_the_defect_Å": 0.98, "in_the_perfect_film": "Zn at 1.96 Å (4 O), In at 2.08 Å (5 O), In at 2.21 Å (6 O)", "moved_from_there_Å": 0.23, "initial-state_shift_in_r²SCAN_eV": 1.05, "of_which_the_change_from_the_perfect_film_eV": 1.4, "shift_with_the_hole_eV": {"r²SCAN": 1.52, "LAK": 1.67, "HSE06": 1.55}}, {"line": "Zn 2p of atom 49", "is": "the nearest metal to an H on metal", "neighbours": "O at 1.97, 2.02 and 2.04 Å; H at 1.70 Å; nearest metal Zn at 2.99 Å", "from_the_defect_Å": 1.7, "in_the_perfect_film": "O at 1.94, 1.96, 2.01 and 2.21 Å; nearest metal Zn at 2.88 Å", "moved_from_there_Å": 0.39, "initial-state_shift_in_r²SCAN_eV": 0.34, "of_which_the_change_from_the_perfect_film_eV": 0.1, "shift_with_the_hole_eV": {"r²SCAN": 0.17, "LAK": 0.15, "HSE06": 0.15}}], "other_atoms_within_4_Å": {"columns": "the atom (and its neighbours), its distance from the defect in Å, its initial-state shift in r²SCAN, and the change in that from the perfect film, in eV", "rows": ["Zn 60 (4 O and 1 H, was 4 O) 1.80 -0.21 -0.04", "Zn 62 (4 O) 2.24 -0.02 0.23", "O 87 (In2Zn2) 2.54 0.28 0.02", "O 93 (InZn3) 2.57 0.20 0.10", "In 7 (5 O) 2.60 0.20 0.33", "O 151 (InGaZn2, was GaZn2) 2.61 0.08 -0.09", "O 109 (InZn3) 2.74 -0.02 -0.06", "In 20 (6 O) 2.79 0.12 0.27", "O 108 (In2Zn2) 2.93 -0.40 -0.10", "O 75 (InZn3) 2.94 0.01 0.02", "Zn 45 (4 O) 3.01 0.05 0.04", "O 141 (GaZn2, was InGaZn2) 3.04 0.14 0.01", "Zn 71 (4 O) 3.20 -0.45 0.02", "Ga 31 (5 O) 3.26 0.08 0.00", "Zn 70 (5 O) 3.32 -0.77 0.06", "O 128 (InGa2Zn) 3.32 0.47 0.02", "O 150 (InGaZn2) 3.45 -0.06 -0.03", "In 14 (6 O) 3.69 -0.10 0.04", "O 117 (In2Zn) 3.77 -0.76 0.11", "O 120 (InGaZn2) 3.78 -0.23 0.01", "Zn 64 (4 O) 3.80 0.10 -0.01", "O 84 (In2Zn2) 3.86 0.23 0.01", "O 76 (GaZn3) 3.88 -0.29 -0.02", "Zn 41 (4 O) 3.93 0.12 -0.02", "O 103 (InGaZn) 3.99 -0.23 0.00"]}, "initial-state_shifts_in_r²SCAN_of_the_cell's_89_O_other_than_a_hydroxyl's": {"mean_change_from_the_perfect_film_of_the_14_within_4_Å_eV": 0.0, "greatest_eV": {"here": 0.61, "at_the_same_sites_in_the_perfect_film": 0.59}, "number_over_+0.8_eV": {"here": 0, "at_the_same_sites_in_the_perfect_film": 0}}, "mean_seconds_for_one_hole_on_16_vCPUs,_with_the_last_two_starting_from_r²SCAN's_orbitals": {"the start in PBEsol": 272, "r²SCAN": 478, "LAK": 578, "HSE06": 2948}, "run_times": ["r²SCAN ground state, with core levels and field gradients, in VASP, 2 runs (162 to 164 atoms): 396 to 709 s each on 16 vCPUs (AMD EPYC).", "single points with a core hole in r²SCAN, then LAK, then HSE06, in VASP, 2 runs (164 atoms): 4,123 to 4,437 s each on 16 vCPUs (AMD EPYC).", "LAK ground state, with core levels and field gradients, in VASP (164 atoms): 680 s on 16 vCPUs (AMD EPYC).", "HSE06 ground state, with core levels and field gradients, in VASP (164 atoms): 3,441 s on 16 vCPUs (AMD EPYC)."]}